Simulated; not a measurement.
{"formula": "Ag2HgTcF8", "space_group": "P2/m", "property": "refractive index and optical absorption", "method": {"name": "r²SCAN by independent particles, moved to HSE06's gap, without excitons, local fields, phonons or spin–orbit coupling", "program": "dft", "known_error": "We have no test on magnets, and in our tests on 54 other crystals with direct gaps over 1.2 eV, it missed the refractive index measured below the gap by 3% on average."}, "notes": ["Spin–orbit coupling, which is left out, may change the gap and this spectrum.", "The onsets share the error of HSE06's gap. In our one test on a magnet of a 4d or 5d metal HSE06's gap was about 2 eV wider than the measured one, and in 44 magnetic insulators of 3d metals it missed by 0.7 eV on average.", "The remaining notes are on the crystal's structure and ground state.", "r²SCAN can choose the wrong magnetic order, or give one to a crystal that really has none."], "caution": "Some of these results are doubtful; see the notes after them.", "structure": {"cell": {"a": 4.881, "b": 7.409, "c": 5.27, "beta": 93.38}, "sites": [["Ag", "2i", 0, 0.2572, 0], ["Hg", "1g", 0.5, 0, 0.5], ["Tc", "1h", 0.5, 0.5, 0.5], ["F", "2m", 0.171, 0, 0.2454], ["F", "2n", 0.1677, 0.5, 0.2791], ["F", "4o", 0.3631, 0.3064, 0.7092]], "relaxed_in": "r²SCAN", "starting_structure": "a calculated one from the Alexandria database"}, "values": {"refractive_index_at_long_wavelengths": 1.7, "electronic_permittivity": 2.9, "refractive_index_at_589_nm": 1.74, "refractive_index_at_589_nm_by_polarisation": {"at 41° from a": 1.68, "along b": 1.74, "at 44° from c": 1.82}, "birefringence_at_long_wavelengths": 0.115, "birefringence_at_589_nm": 0.14, "abbe_number": 21, "onset_of_direct_absorption_at_1_per_μm_eV": 3.4, "onset_above_band_gap_eV": 0.56, "onset_of_direct_absorption_at_10_per_μm_eV": 4.02, "direct_absorption_at_589_nm_per_μm": 0, "efficiency_of_an_ideal_solar_cell_0.5_μm_thick_by_direct_absorption_percent": 1.8}, "ground_state": {"method": "r²SCAN", "program": "dft", "energy_above_hull_meV_per_atom": 15, "magnetic_order": "antiferromagnetic"}, "notes_on_the_results": {"notes": ["Every transition is moved up by 1.52 eV, which makes the least direct gap 2.88 eV, as in HSE06. The band gap in HSE06 is 2.84 eV, and without phonons nothing is absorbed between the two.", "The transition across r²SCAN's least direct gap is forbidden or nearly so: its Kane energy 2|p|²/m is under 0.01 eV. No transition at that point up to 3.0 eV higher has a mean Kane energy of 1 eV.", "Direct absorption that is under 1 per μm, but can still matter in a thick piece, begins at the least direct gap of 2.88 eV.", "Some polarisation reaches 1 per μm at 3.36 eV, and at 3.88 eV all of them do, a spread of 0.52 eV. The first polarisation lies at 40° from c and the last at 41° from a, 85° apart.", "Up to 10 eV, the mean ε₂, smoothed by 0.1 eV, has peaks of 1.4 at 4.4 eV, 1.2 at 5.7 eV, 1.2 at 6.4 eV and 2.0 at 7.8 eV.", "Sunlight (AM1.5G) offers 2.8 mA/cm² above the band gap of 2.84 eV, of which a film 500 nm thick on a mirror, with no reflection at its front, absorbs 0.8. With only the radiative loss of a perfect absorber with that gap, a film's efficiency would be 1.8%. That is as uncertain as the absorption near the edge.", "The shift exceeds the gap that it corrects, so the strength of the absorption near the edge is uncertain. Where that absorption is strong, the index is uncertain too, even at long wavelengths. In a magnet one shift for all transitions is crude, and those within an ion's own shell, which colour many such crystals, are missing. If p, d or f levels of Hg form a band edge, spin–orbit coupling mixes them, which can brighten a weak or forbidden transition, though not one that parity forbids, and can shrink the spread between polarisations.", "The remaining notes are on the crystal's structure and ground state.", "Without a U, the gap in r²SCAN of a compound with moments on an open d shell can be several times too narrow."]}, "run_times": {"this_property": ["HSE06 single point with band energies (24 atoms, 24 k-points, bands at 4 k-points, spin-polarised): 2.3 min on 16 vCPUs (Intel Xeon).", "r²SCAN single point with independent-particle optics (24 atoms, 112 k-points, 56-point k-mesh for the optics, 218 bands, k·p interpolation between the k-points, spin-polarised): 2.4 min on 16 vCPUs (Intel Xeon).", "r²SCAN single point with independent-particle optics (24 atoms, 112 k-points, 1 k-point for the optics, 42 empty bands, spin-polarised): 53 s on 16 vCPUs (Intel Xeon).", "Together these used 89 vCPU-minutes."]}}